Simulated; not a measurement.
{"title": "Condensation, on β-Si₃N₄(0001) with 6.0 NH₂ and 6.0 NH per nm²: first HfCl₄ binds at N–H and loses Cl as HCl; then NH₃ replaces the grafted group's Cl with NH₂, releasing HCl (three times); and in this step the grafted group loses NH₂ as NH₃ to another N–H", "sort": "condensation", "process": "Steps of this sort occur in a film's cross-linking during atomic layer deposition. These molecules and this surface are one of many combinations that were calculated for comparison, and need not be a working process.", "equation": "N–H* + N–Hf(NH₂)₃* → (N)₂Hf(NH₂)₂* + NH₃", "notation": "A star marks what is bound to the surface. The atoms before a grafted atom count the surface's hydrogens that its ligands have taken, and it may be bonded to more.", "surface": "β-Si₃N₄(0001) with 6.0 NH₂ and 6.0 NH per nm², carrying the product of N–H* + HfCl₄ → N–HfCl₃* + HCl, and then of N–HfCl₃* + NH₃ → N–HfCl₂(NH₂)* + HCl, and then of N–HfCl₂(NH₂)* + NH₃ → N–HfCl(NH₂)₂* + HCl, and then of N–HfCl(NH₂)₂* + NH₃ → N–Hf(NH₂)₃* + HCl. Its Hf atom is bonded to one N and two NH₂ of the face's own", "molecules": ["HfCl₄, hafnium tetrachloride", "NH₃, ammonia"], "series": [{"series": "on several surfaces: first HfCl₄ binds at X–H and loses Cl as HCl; then NH₃ replaces the grafted group's Cl with NH₂, releasing HCl (three times); and in this step the grafted group loses NH₂ as NH₃ to another X–H", "what_changes": "the surface", "here": "β-Si₃N₄(0001) with 6.0 NH₂ and 6.0 NH per nm²"}, {"series": "on β-Si₃N₄(0001) with 6.0 NH₂ and 6.0 NH per nm²: first MCl₄ binds at N–H and loses Cl as HCl; then NH₃ replaces the grafted group's Cl with NH₂, releasing HCl (three times); and in this step the grafted group loses NH₂ as NH₃ to another N–H", "what_changes": "the central atom M", "here": "Hf"}], "method": {"slab": "The slab was cut from the bulk crystal, with five atomic planes. Its lowest layers are held at the bulk's places, and their cut bonds are capped with H. Its top was annealed with the learned potential PET-MAD-S 1.6, and r²SCAN+rVV10 then chose among several forms. The cell has r²SCAN+rVV10's own lattice constants. The crystal's own narrow channels run straight through the slab, to its held back. For this record DFT relaxed all but the 60 held atoms of the slab's 168 (HfSi₄₅N₇₂H₅₀), in a periodic cell of 13.16 by 13.16 Å at 120° (1.50 nm²) that is 25 Å high.", "dft": "Plane-wave PAW DFT in our DFT code, with a cutoff of 510 eV (around which the plane waves fade out), the Γ point alone, Gaussian smearing of 0.01 eV and a dipole correction. Each gas is one molecule in a box, at the same cutoff. Structures were converged on r²SCAN+rVV10's own forces, to 0.03 eV/Å unless a doubt says otherwise, by our optimiser, in which a learned potential only chooses the next point. Each energy is then a single point with a search for lower electronic states, magnetic ones included. The values in HSE06-D3(BJ), rev-vdW-DF2, RPBE and ωB97M-V are such single points on r²SCAN+rVV10's structures, and not those methods' own minima or saddles. RPBE has no dispersion term, so can put a state that dispersion binds, as it does a large adsorbed molecule, far too high.", "search": "Paths were searched with the potential PET-MAD (PET-MAD-S 1.6, learned from r²SCAN without spin), with D3(BJ) added. From 21 choices of reacting atoms it relaxed 221 poses with the bonds half made, tried to climb from 32 of them to saddles, and drove the bonds from 20 other starts, and found 41 paths, repeats included. The choices were of these sorts: at an NH₂ bonded to one Hf and one Si, with that group's own hydrogen; at an NH₂ bonded to one Si, with that group's own hydrogen; at an NH bonded to two Si, with that group's own hydrogen; at an NH₂ bonded to one Hf and one Si, with the proton of a neighbour, an NH bonded to two Si; at an NH bonded to two Si, with the proton of a neighbour, an NH₂ bonded to one Si; at an NH₂ bonded to one Si, with the proton of a neighbour, an NH bonded to two Si. A second learned potential made 192 further searches for saddles. The path that is given began as the second potential's proposal. 9 of the lowest paths were then tried in DFT. The record gives one that runs downhill from the gas if there is one, and otherwise the lowest, preferring those without side reactions. Each saddle has a negative curvature in DFT, and was followed down on both sides. A lower path, or another reaction altogether, may exist.", "zero_point_terms": "They are harmonic, from the vibrations of 8 atoms at and around the reacting bonds, with all the others held. Each is for r²SCAN+rVV10's own states, and needn't suit a method whose value is between others.", "warnings": "The optimiser's points go through the program's interface for dynamics, which can warn of a trajectory's energy whenever the search jumps to an unrelated structure. A real change of electronic state at a given structure shows against its single point, and is then listed as a doubt."}, "known_errors": ["This sort of step hasn't been checked against measurements. Where 17 of our saddles' energies from the gas were set against experiments, mostly for small molecules on silicon and metals, r²SCAN+rVV10 was off by 0.38 eV on average (70% of their mean size), and too low in 16. On the same structures the error was 0.30 eV (55%) in rev-vdW-DF2, 0.28 eV (51%) in RPBE.", "In 97 random steps of this kind, searched with one potential, a second search with twice the tries found a path more than 0.1 eV lower, or one with no barrier, in 16, where barriers averaged 0.9 eV. Three slower ones hadn't ended, and neither search can find a mechanism that wasn't among its routes.", "On our structures, mostly of non-metals, VASP's single points repeated 133 of r²SCAN+rVV10's barriers to 0.008 eV on average (1% of their mean size), and 159 reaction energies to 0.012 eV (1%). A finer k-mesh moved such values by under 0.01 eV on average (under 1%), and by 0.17 eV at most.", "Energies are electronic ones, extrapolated to no smearing, with no zero-point, thermal or entropy terms and no spin–orbit coupling. They hold for this slab and coverage, and the slab's size wasn't varied for this case."], "reacting_bonds": {"site_and_mechanism": "at an NH₂ bonded to one Hf and one Si, with that group's own hydrogen", "bonds_to_form": ["H149–N163"], "bonds_to_break": ["N143–H149"], "bonds_free_to_break_or_stay": ["Hf159–N163"]}, "outcome": "One saddle was found on the path. The path's largest rise is from the path's end to the products apart.", "values": [{"quantity": "barrier", "definition": "The energy of the saddle less that of the surface before the step.", "eV": {"r²SCAN+rVV10": 0.29, "HSE06-D3(BJ)": 0.32, "rev-vdW-DF2": 0.28, "RPBE": 0.28, "ωB97M-V": 0.35}, "agreement": "The slab's 4 methods with dispersion span 0.07 eV, or 24% of r²SCAN+rVV10's value.", "zero_point_term_to_add_eV": {"r²SCAN+rVV10": -0.13}}, {"quantity": "reverse barrier", "definition": "The energy of the saddle less that of the path's end.", "eV": {"r²SCAN+rVV10": 0.67, "HSE06-D3(BJ)": 0.69, "rev-vdW-DF2": 0.68, "RPBE": 0.73, "ωB97M-V": 0.76}, "agreement": "The slab's 4 methods with dispersion span 0.09 eV, or 13% of r²SCAN+rVV10's value.", "zero_point_term_to_add_eV": {"r²SCAN+rVV10": -0.16}}, {"quantity": "largest rise", "definition": "Each method's own largest rise from one state to a later one, between the reactants and the products, among the states that it calculated. In r²SCAN+rVV10 it's from the path's end to the products apart.", "eV": {"r²SCAN+rVV10": 0.39, "HSE06-D3(BJ)": 0.35, "rev-vdW-DF2": 0.33, "RPBE": 0.28, "ωB97M-V": 0.37}, "agreement": "The slab's 4 methods with dispersion span 0.06 eV, or 15% of r²SCAN+rVV10's value.", "zero_point_term_to_add_eV": {"r²SCAN+rVV10": -0.13}}, {"quantity": "reaction energy", "definition": "The energy of the products apart less that of the surface before the step. It's negative where the step releases energy. The surface after was relaxed from this path's end, and may not be in its lowest form.", "eV": {"r²SCAN+rVV10": 0.0, "HSE06-D3(BJ)": -0.02, "rev-vdW-DF2": -0.08, "RPBE": -0.58, "ωB97M-V": -0.04}, "agreement": "The slab's 4 methods with dispersion span 0.08 eV.", "zero_point_term_to_add_eV": {"r²SCAN+rVV10": -0.1}}, {"quantity": "reaction energy to the lowest product found", "definition": "The same equation's energy, to the lowest product of a separate search over sites and conformers, which a learned potential proposed and DFT relaxed. No path to that product was calculated. This case's series take this value. Its route or site, before it relaxed: at an NH₂ bonded to one Hf and one Si, with that group's own hydrogen. In it N143 is bonded to H144, Si90 and Hf159; Hf159 is bonded to N166, N143, N160, N97, N151 and N133.", "eV": {"r²SCAN+rVV10": -0.05, "HSE06-D3(BJ)": -0.06, "rev-vdW-DF2": -0.12, "RPBE": -0.62, "ωB97M-V": -0.11}, "agreement": "The slab's 4 methods with dispersion agree on the sign, and span 0.07 eV. RPBE, without dispersion, has the same sign as r²SCAN+rVV10."}, {"quantity": "reaction energy before anything leaves", "definition": "The energy of the path's end less that of the surface before the step.", "eV": {"r²SCAN+rVV10": -0.39, "HSE06-D3(BJ)": -0.37, "rev-vdW-DF2": -0.41, "RPBE": -0.45, "ωB97M-V": -0.41}, "agreement": "The slab's 4 methods with dispersion agree on the sign, and span 0.04 eV, or 10% of r²SCAN+rVV10's value. RPBE, without dispersion, has the same sign as r²SCAN+rVV10.", "zero_point_term_to_add_eV": {"r²SCAN+rVV10": 0.03}}, {"quantity": "desorption energy of what leaves", "definition": "The energy of the products apart less that of the path's end. It includes the surface's relaxation afterwards, and no barrier to it was searched for.", "eV": {"r²SCAN+rVV10": 0.39, "HSE06-D3(BJ)": 0.35, "rev-vdW-DF2": 0.33, "RPBE": -0.14, "ωB97M-V": 0.37}, "agreement": "The slab's 4 methods with dispersion agree on the sign, and span 0.06 eV, or 15% of r²SCAN+rVV10's value. RPBE, without dispersion, has the opposite sign to r²SCAN+rVV10.", "zero_point_term_to_add_eV": {"r²SCAN+rVV10": -0.13}}], "rate_constants": {"about": "log₁₀ of rates in s⁻¹ over one saddle at one site, by harmonic transition-state theory. Each takes its method's energies, and r²SCAN+rVV10's quantum vibrations of the atoms that the zero-point terms cover, with those under 50 cm⁻¹ raised to that. The spread is that of the methods with dispersion. It isn't the whole error, since tunnelling, other paths, anharmonic motion and the other atoms' entropy are left out. None is given where a barrier is too low for the theory, or from a molecule that the method binds by under 3kT. They haven't been checked against measurements, and aren't rates of growth or etching.", "tables": [{"of": "From the surface before the step over the saddle. Another stretch of the step rises by more than this barrier, so the whole step can be slower.", "rates": [{"celsius": 100, "log10_per_second": {"r²SCAN+rVV10": 10.5, "HSE06-D3(BJ)": 10.1, "rev-vdW-DF2": 10.7, "RPBE": 10.6, "ωB97M-V": 9.6}, "spread_in_decades": 1.1}, {"celsius": 200, "log10_per_second": {"r²SCAN+rVV10": 11.0, "HSE06-D3(BJ)": 10.7, "rev-vdW-DF2": 11.1, "RPBE": 11.1, "ωB97M-V": 10.3}, "spread_in_decades": 0.8}, {"celsius": 300, "log10_per_second": {"r²SCAN+rVV10": 11.4, "HSE06-D3(BJ)": 11.1, "rev-vdW-DF2": 11.4, "RPBE": 11.4, "ωB97M-V": 10.8}, "spread_in_decades": 0.6}, {"celsius": 400, "log10_per_second": {"r²SCAN+rVV10": 11.6, "HSE06-D3(BJ)": 11.4, "rev-vdW-DF2": 11.7, "RPBE": 11.6, "ωB97M-V": 11.1}, "spread_in_decades": 0.6}]}, {"of": "Backwards from the path's end over the saddle. The molecule can desorb instead, so this doesn't rank gases by how readily they react.", "rates": [{"celsius": 100, "log10_per_second": {"r²SCAN+rVV10": 5.6, "HSE06-D3(BJ)": 5.4, "rev-vdW-DF2": 5.5, "RPBE": null, "ωB97M-V": 4.4}, "spread_in_decades": 1.2}, {"celsius": 200, "log10_per_second": {"r²SCAN+rVV10": 7.1, "HSE06-D3(BJ)": 7.0, "rev-vdW-DF2": 7.0, "RPBE": null, "ωB97M-V": 6.2}, "spread_in_decades": 0.9}, {"celsius": 300, "log10_per_second": {"r²SCAN+rVV10": 8.1, "HSE06-D3(BJ)": 8.0, "rev-vdW-DF2": 8.1, "RPBE": null, "ωB97M-V": 7.3}, "spread_in_decades": 0.8}, {"celsius": 400, "log10_per_second": {"r²SCAN+rVV10": 8.8, "HSE06-D3(BJ)": 8.7, "rev-vdW-DF2": 8.8, "RPBE": null, "ωB97M-V": 8.2}, "spread_in_decades": 0.6}]}]}, "states": {"about": "All of these are r²SCAN+rVV10's, unless a key names another method. An atom's number is its place in the cell, and a bonded neighbour is any atom within about 1.3 times the sum of the covalent radii, which at a saddle can be a mere contact. Energies count from the surface before the step, with any arriving gas far away. An imaginary wavenumber is from DFT's curvature along a direction that the optimiser's model gave, so its size is a lower limit. Stiff vibrations are the harmonic ones above 1300 cm⁻¹, of the atoms around the reacting bonds alone. A slab's gap and edges are those of the whole thin slab at its k-points, surface states and underside included, so they aren't the material's own. Where a molecule has no bound empty level, its LUMO is a state of its box. The dipole is the whole cell's, and is positive where its positive end is on top.", "in_order": [{"state": "the surface before the step", "is": "a minimum", "energy_eV": 0.0, "lengths_Å": {"H149–N163": 2.66, "N143–H149": 1.02, "Hf159–N163": 2.09}, "stiff_vibrations_per_cm": [1551, 1588, 3288, 3490, 3502, 3576], "bonded_neighbours_Å": {"N143": "H149 1.02, H144 1.03, Si90 1.77, Hf159 2.28", "H149": "N143 1.02", "Hf159": "N163 2.09, N160 2.10, N166 2.11, N97 2.19, N143 2.28, N133 2.41", "N163": "H165 1.01, H164 1.01, Hf159 2.09"}, "bader_charges_e": {"N143": -1.55, "H149": 0.36, "Hf159": 2.56, "N163": -1.3}, "gap_eV": {"r²SCAN+rVV10": 3.63, "HSE06-D3(BJ)": 4.18}, "band_edges_from_the_vacuum_eV": {"r²SCAN+rVV10": {"highest_filled": -4.54, "lowest_empty": -0.9}, "HSE06-D3(BJ)": {"highest_filled": -5.14, "lowest_empty": -0.95}}, "dipole_e_Å": 0.51}, {"state": "the path's start", "is": "a minimum", "energy_eV": 0.01, "lengths_Å": {"H149–N163": 1.87, "N143–H149": 1.03, "Hf159–N163": 2.16}, "other_bonds_since_the_reactants": "N151–Hf159 formed, and N133–Hf159 parted"}, {"state": "the saddle", "is": "a saddle", "energy_eV": 0.29, "lengths_Å": {"H149–N163": 1.33, "N143–H149": 1.26, "Hf159–N163": 2.26}, "angles_deg": {"N143–H149–N163": 148, "Hf159–N163–H149": 74}, "imaginary_wavenumber_per_cm": 1086, "stiff_vibrations_per_cm": [1452, 1603, 1661, 3496, 3502, 3601], "bonded_neighbours_Å": {"N143": "H144 1.02, H149 1.26, Si90 1.73, Hf159 2.36", "H149": "N143 1.26, N163 1.33, Hf159 2.28", "Hf159": "N160 2.05, N166 2.14, N97 2.15, N163 2.26, N143 2.36, N151 2.50, N133 2.66, H149 2.28", "N163": "H165 1.01, H164 1.01, H149 1.33, Hf159 2.26"}, "bader_charges_e": {"N143": -1.72, "H149": 0.5, "Hf159": 2.58, "N163": -1.28}, "gap_eV": {"r²SCAN+rVV10": 3.74, "HSE06-D3(BJ)": 4.28}, "dipole_e_Å": 0.51, "other_bonds_since_the_reactants": "N151–Hf159 formed"}, {"state": "the path's end", "is": "a minimum", "energy_eV": -0.39, "lengths_Å": {"H149–N163": 1.02, "N143–H149": 3.01, "Hf159–N163": 2.35}, "stiff_vibrations_per_cm": [1652, 1656, 3353, 3486, 3516, 3577], "bonded_neighbours_Å": {"N143": "H144 1.02, Si90 1.70, Hf159 2.14", "H149": "N163 1.02", "Hf159": "N160 2.07, N97 2.14, N143 2.14, N166 2.18, N163 2.35, N133 2.53, N151 2.72", "N163": "H164 1.01, H165 1.01, H149 1.02, Hf159 2.35"}, "bader_charges_e": {"N143": -1.77, "H149": 0.42, "Hf159": 2.57, "N163": -1.14}, "gap_eV": {"r²SCAN+rVV10": 3.55, "HSE06-D3(BJ)": 4.08}, "dipole_e_Å": 0.67, "other_bonds_since_the_reactants": "N151–Hf159 formed"}, {"state": "the surface after the step", "is": "a minimum", "stiff_vibrations_per_cm": [3487], "bonded_neighbours_Å": {"N143": "H144 1.02, Si90 1.72, Hf159 2.09", "Hf159": "N160 2.05, N166 2.07, N143 2.09, N97 2.13, N151 2.53, N133 2.64"}, "bader_charges_e": {"N143": -1.78, "Hf159": 2.54}, "gap_eV": {"r²SCAN+rVV10": 3.72, "HSE06-D3(BJ)": 4.26}, "band_edges_from_the_vacuum_eV": {"r²SCAN+rVV10": {"highest_filled": -4.55, "lowest_empty": -0.83}, "HSE06-D3(BJ)": {"highest_filled": -5.14, "lowest_empty": -0.89}}, "dipole_e_Å": 0.51, "other_bonds_since_the_reactants": "N151–Hf159 formed"}, {"state": "the leaving gas", "is": "a molecule of NH₃", "lengths_Å": {"H149–N163": 1.01}, "stiff_vibrations_per_cm": [1669, 1670, 3470, 3592, 3593], "bonded_neighbours_Å": {"H149": "N163 1.01", "N163": "H165 1.01, H164 1.01, H149 1.01"}, "bader_charges_e": {"H149": 0.35, "N163": -1.05}, "homo_lumo_gap_eV": {"r²SCAN+rVV10": 6.23, "HSE06-D3(BJ)": 6.76}}]}, "structures": {"about": "Positions in Å of the reacting groups and the atoms that hold them, with the vacuum along +z. The slab is periodic in its plane, so two bonded atoms may be printed a cell apart. The minima and saddles are r²SCAN+rVV10's.", "the path's start": "Si90 -2.70 7.83 13.00; N97 -0.14 10.00 13.02; N133 2.15 9.00 14.39; N143 -2.23 8.69 14.45; H144 -3.00 8.78 15.10; H149 -1.51 8.13 14.95; N151 0.12 12.63 14.40; Hf159 -0.54 10.39 15.12; N160 -2.22 11.28 15.88; N163 -0.28 8.59 16.28; H164 -1.00 8.36 16.96; H165 0.60 8.40 16.74; N166 0.96 11.03 16.47", "the saddle": "Si90 -2.67 7.85 13.04; N97 -0.16 10.02 12.97; N133 1.79 9.05 14.48; N143 -2.21 8.72 14.46; H144 -3.02 8.88 15.05; H149 -1.43 8.16 15.28; N151 0.20 12.56 14.45; Hf159 -0.51 10.24 15.08; N160 -2.13 11.21 15.88; N163 -0.51 8.29 16.24; H164 -0.95 8.31 17.15; H165 0.32 7.73 16.29; N166 0.81 10.90 16.63", "the path's end": "Si90 -2.66 7.87 13.05; N97 -0.15 9.96 12.95; N133 1.74 9.04 14.48; N143 -2.21 8.81 14.41; H144 -2.89 8.66 15.15; H149 -0.08 7.17 15.75; N151 0.16 12.53 14.44; Hf159 -0.54 9.98 15.05; N160 -1.99 10.99 16.12; N163 -0.30 8.00 16.30; H164 -1.17 7.81 16.79; H165 0.43 8.15 16.99; N166 0.74 10.71 16.65"}, "run_times": ["search for the lowest product with the learned potential PET-MAD and D3(BJ), 5 runs (164 to 170 atoms): 511 to 1,324 s each on 16 vCPUs (AMD EPYC, Intel Xeon).", "first guesses at the step's saddles with the learned potential PET-MAD and D3(BJ), 5 runs (164 to 170 atoms): 559 to 1,360 s each on 16 vCPUs (AMD EPYC).", "relaxations with a learned potential, and not DFT, 5 runs (162 to 168 atoms): 13 to 44 s each on one shared H100.", "checks of the proposed structures with the learned potential PET-MAD and D3(BJ), 6 runs (164 to 170 atoms): 43 to 336 s each on 8 vCPUs (AMD EPYC, Intel Xeon).", "r²SCAN+rVV10 relaxation in our DFT code, with the learned potential PET-MAD choosing the steps, 25 runs (159 to 168 atoms): 32 to 245 s each on 16 vCPUs (AMD EPYC, Intel Xeon).", "r²SCAN+rVV10 single point in our DFT code, with a search for lower electronic states, 30 runs (159 to 168 atoms): 38 to 577 s each on 16 vCPUs (AMD EPYC, AMD EPYC 9755, Intel Xeon, Intel Xeon 6975P-C).", "r²SCAN+rVV10 relaxation of a molecule in our DFT code, with the learned potential PET-MAD choosing the steps, 3 runs (4 to 5 atoms): 14 to 26 s each on 8 vCPUs (AMD EPYC, Intel Xeon).", "r²SCAN+rVV10 single point of a molecule in our DFT code, with a search for lower electronic states, 3 runs (4 to 5 atoms): 14 to 30 s each on 8 vCPUs (AMD EPYC, Intel Xeon).", "search for the step's paths with the learned potential PET-MAD and D3(BJ) (168 atoms): 8,059 s on 16 vCPUs (AMD EPYC).", "searches for saddles and their ends with a learned potential, and not DFT, 3 runs (168 atoms): 39 to 126 s each on one shared H100.", "turning groups about their bonds, with no energies: 4 s on 4 vCPUs (AMD EPYC).", "r²SCAN+rVV10 search for saddles and their ends in our DFT code, with the learned potential PET-MAD choosing the steps (168 atoms): 1,804 s on 16 vCPUs (Intel Xeon).", "rev-vdW-DF2 single point in our DFT code, with a search for lower electronic states, 2 runs (164 to 168 atoms): 48 to 54 s each on 16 vCPUs (AMD EPYC, Intel Xeon).", "RPBE single point in our DFT code, with a search for lower electronic states, 2 runs (164 to 168 atoms): 42 to 64 s each on 16 vCPUs (Intel Xeon).", "HSE06-D3(BJ) single point in our DFT code, with a search for lower electronic states, 2 runs (164 to 168 atoms): 261 to 365 s each on 16 vCPUs (AMD EPYC, Intel Xeon).", "ωB97M-V single point in our DFT code, with a search for lower electronic states, 2 runs (164 to 168 atoms): 457 to 734 s each on 16 vCPUs (AMD EPYC).", "rev-vdW-DF2 single point of a molecule in our DFT code, with a search for lower electronic states (4 atoms): 14 s on 8 vCPUs (Intel Xeon).", "RPBE single point of a molecule in our DFT code, with a search for lower electronic states (4 atoms): 12 s on 8 vCPUs (Intel Xeon).", "HSE06-D3(BJ) single point of a molecule in our DFT code, with a search for lower electronic states (4 atoms): 19 s on 8 vCPUs (Intel Xeon).", "ωB97M-V single point of a molecule in our DFT code, with a search for lower electronic states (4 atoms): 28 s on 8 vCPUs (AMD EPYC).", "rev-vdW-DF2 single points on 3 structures in our DFT code, with a search for lower electronic states (168 atoms): 337 s on 16 vCPUs (Intel Xeon).", "RPBE single points on 3 structures in our DFT code, with a search for lower electronic states (168 atoms): 136 s on 16 vCPUs (AMD EPYC).", "HSE06-D3(BJ) single points on 3 structures in our DFT code, with a search for lower electronic states (168 atoms): 1,814 s on 16 vCPUs (Intel Xeon).", "ωB97M-V single points on 3 structures in our DFT code, with a search for lower electronic states (168 atoms): 2,172 s on 16 vCPUs (Intel Xeon).", "r²SCAN+rVV10 force constants by finite differences in our DFT code, 4 runs (164 to 168 atoms): 344 to 1,113 s each on 16 vCPUs (AMD EPYC, Intel Xeon).", "r²SCAN+rVV10 force constants by finite differences in our DFT code (4 atoms): 149 s on 8 vCPUs (Intel Xeon)."]}